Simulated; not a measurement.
{"formula": "PaSbS4", "space_group": "C2/m", "property": "refractive index and optical absorption", "method": {"name": "r²SCAN+rVV10 by independent particles, moved to HSE06's gap, without excitons, local fields, phonons or spin–orbit coupling", "program": "dft", "known_error": "In our tests on 54 crystals with direct gaps over 1.2 eV, it missed the refractive index measured below the gap by 3% on average, while Abbe numbers were about a quarter too high, and absorption near the edge was often only half the measured."}, "notes": ["Local fields would lower the index and the absorption most for light polarised perpendicular to its layers. In our tests on four layered semiconductors, that index less the one within the layers was 0.2 to 0.6 too high, so a large birefringence may be half the real one, and a small one many times too small or of the wrong sign. If p, d or f levels of Pa and Sb form a band edge, spin–orbit coupling mixes them, which can brighten a weak or forbidden transition, though not one that parity forbids, and can shrink the spread between polarisations. r²SCAN+rVV10 misplaces the f levels of Pa, so the transitions from or to them are unreliable.", "The onsets share the error of HSE06's gap. In our three tests on gaps that end in an empty f level, HSE06 without spin–orbit coupling lay 0 to 1.1 eV above the measured optical gap.", "Coordinates of k are in the reciprocal axes of the conventional cell.", "The remaining notes are on the crystal's structure and ground state.", "Few compounds of Pa have been made, so a missing competing phase is likelier than usual.", "Without spin–orbit coupling, a narrow gap in r²SCAN+rVV10 of a compound of Sb, Te, Hg or Tl can be too wide as well as too narrow.", "With spin–orbit coupling a gap in r²SCAN+rVV10 is usually too narrow, so it needn't be nearer the real one than the gap without."], "caution": "Some of these results are doubtful; see the notes after them.", "values": {"refractive_index_at_long_wavelengths": 2.86, "electronic_permittivity": 8.19, "refractive_index_at_589_nm": 3.22, "refractive_index_at_589_nm_by_polarisation": {"perpendicular to the bc plane": 2.65, "along b": 3.38, "along c": 3.55}, "birefringence_at_long_wavelengths": 0.647, "birefringence_at_589_nm": 0.9, "abbe_number": null, "onset_of_direct_absorption_at_1_per_μm_eV": 2.32, "onset_above_band_gap_eV": 0.47, "onset_of_direct_absorption_at_10_per_μm_eV": 2.84, "direct_absorption_at_589_nm_per_μm": 0, "efficiency_of_an_ideal_solar_cell_0.5_μm_thick_by_direct_absorption_percent": 12.9}, "structure": {"cell": {"a": 13.418, "b": 4.006, "c": 6.883, "beta": 120.74}, "sites": [["Pa", "2a", 0, 0, 0], ["Sb", "2d", 0, 0.5, 0.5], ["S", "4i", 0.1211, 0, 0.8015], ["S", "4i", 0.3785, 0, 0.7197]], "relaxed_in": "r²SCAN+rVV10", "starting_structure": "a calculated one from the Alexandria database"}, "ground_state": {"method": "r²SCAN+rVV10", "program": "dft", "energy_above_hull_meV_per_atom": 57, "magnetic_order": "none"}, "notes_on_the_results": {"notes": ["Every transition is moved up by 0.75 eV, which makes the least direct gap 2.13 eV, as in HSE06. The band gap in HSE06 is 1.85 eV, and without phonons nothing is absorbed between the two.", "The transition across r²SCAN+rVV10's least direct gap, at the zone-boundary point k = (0, 0, 0.5), is forbidden or nearly so: its Kane energy 2|p|²/m is under 0.01 eV. The first transition at that point whose mean Kane energy is 1 eV or more lies 0.76 eV higher.", "Some polarisation reaches 1 per μm at 2.27 eV, and at 2.48 eV all of them do, a spread of 0.21 eV. The first polarisation lies at 18° from c and the last perpendicular to the bc plane, 70° apart.", "Up to 9 eV, the mean ε₂, smoothed by 0.1 eV, has a peak of 14 at 4.0 eV.", "The mean index rises by 0.3860 from 656 to 486 nm, for an Abbe number of 5.8, which doesn't count, since the crystal absorbs at or near those wavelengths.", "Sunlight (AM1.5G) offers 18.2 mA/cm² above the band gap of 1.85 eV, of which a film 500 nm thick on a mirror, with no reflection at its front, absorbs 9.1 by direct transitions. With only the radiative loss of a perfect absorber with that gap, a film's efficiency would be 12.9%.", "Spin–orbit coupling, which is left out, narrows the least direct gap by 0.21 eV, and may move the onsets by as much. The absorption at 589 nm could then be much stronger."]}, "run_times": {"this_property": ["HSE06 single point with band energies (6 atoms, 108 k-points, bands at 8 k-points): 1.9 min on 16 vCPUs (AMD EPYC).", "r²SCAN+rVV10 single point with independent-particle optics (6 atoms, 108 k-points, 68 bands, k·p interpolation between the k-points): 27 s on 4 vCPUs (AMD EPYC).", "r²SCAN+rVV10 single point with independent-particle optics (6 atoms, 108 k-points, 1 k-point for the optics, 22 empty bands): 26 s on 4 vCPUs (Intel Xeon).", "Together these used 34 vCPU-minutes."]}}